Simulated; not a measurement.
{"material": "Ag(111) on MoO₂(−101) (tugarinovite structure)", "family": "metal films on metallic oxides", "design": {"metal": "Ag(111)", "substrate": "MoO2(-101)"}, "interface": "Ag(111) on MoO₂(−101) (tugarinovite structure)", "metal_structure": "fcc", "model": "A clean film on a clean face, at 0 K. It is strained to a common cell with at least six of its atoms to a layer, and never to a smaller one or a multiple of that, even where the two lattices match, so it usually meets the face at many different sites. The work of adhesion is the work to part them, or twice the metal's surface energy if that is less. The contact angle follows from it by the Young–Dupré equation.", "method": "r²SCAN+rVV10 with PAW at 450 eV, in the DFT code. The learned potential PET-MAD searched for the face's reconstruction and the film's placing, and DFT relaxed the lowest that it found, with the ceramic's lower half held and the film's outer layers rigid. There is no dipole correction. Each material's crystal and surface energy, and an insulator's band edges, were calculated once beforehand, and aren't among this design's timed runs.", "check_against_measurements": {"summary": "No measurement of wetting was found for these crystals, so the values are unchecked. On insulating oxides and halides, the same method's changes were 0.73 J/m² off, against 0.84 for predicting none.", "properties": {}}, "known_limit": "There is no Hubbard U, and no spin unless the metal is a magnet, so the oxide's metal ions at the cut face may be poorly described.", "work_of_adhesion_J_per_m2": 0.71, "work_to_part_J_per_m2": 0.71, "work_to_part_before_sides_relax_J_per_m2": 0.78, "work_to_part_by_PET_MAD_J_per_m2": 0.25, "given_back_as_sides_relax_J_per_m2": {"film": 0.01, "ceramic": 0.06}, "contact_angle_degrees": 115, "metal_surface_energy_J_per_m2": 1.24, "ceramic_surface_energy_mean_of_both_faces_J_per_m2": 2.04, "first_layer_above_highest_ceramic_atom_angstrom": 2.2, "first_layer_to_nearest_ceramic_atom": {"Ag–O": {"least_angstrom": 2.28, "mean_angstrom": 2.71, "film_atoms": 15, "film_atoms_near_the_least": 8, "near_means_within_angstrom": 0.35}, "Ag–Mo": {"least_angstrom": 3.61, "mean_angstrom": 3.94, "film_atoms": 15, "film_atoms_near_the_least": 9, "near_means_within_angstrom": 0.35}}, "in_the_top_angstrom_of_a_cell_of_the_bare_face": "2 O", "area_angstrom2": 108.2, "film_principal_strains": [0.0429, -0.0384], "angle_as_laid_between_film_shortest_in_plane_bond_and_face_shortest_repeat_degrees": 7.2, "k_mesh": [4, 2, 1], "crystals": ["MoO₂ is indexed in P21/c, with a = 5.522 Å, b = 4.864 Å, c = 5.625 Å, β = 120.2°, as DFT relaxed it. It started from the Materials Project's entry mp-559140, which PET-MAD relaxed first."], "structure_relaxed_by_PET_MAD": {"cell_angstrom": [[-5.561, 4.864, 0.0], [-11.121, -9.727, 0.0], [0.0, 0.0, 30.297]], "elements": ["O", "O", "O", "O", "O", "O", "O", "O", "Mo", "Mo", "Mo", "Mo", "Mo", "Mo", "Mo", "Mo", "O", "O", "O", "O", "O", "O", "O", "O", "O", "O", "O", "O", "O", "O", "O", "O", "Mo", "Mo", "Mo", "Mo", "Mo", "Mo", "Mo", "Mo", "O", "O", "O", "O", "O", "O", "O", "O", "O", "O", "O", "O", "O", "O", "O", "O", "Mo", "Mo", "Mo", "Mo", "Mo", "Mo", "Mo", "Mo", "O", "O", "O", "O", "O", "O", "O", "O", "O", "O", "O", "O", "O", "O", "O", "O", "Mo", "Mo", "Mo", "Mo", "Mo", "Mo", "Mo", "Mo", "O", "O", "O", "O", "O", "O", "O", "O", "Ag", "Ag", "Ag", "Ag", "Ag", "Ag", "Ag", "Ag", "Ag", "Ag", "Ag", "Ag", "Ag", "Ag", "Ag", "Ag", "Ag", "Ag", "Ag", "Ag", "Ag", "Ag", "Ag", "Ag", "Ag", "Ag", "Ag", "Ag", "Ag", "Ag", "Ag", "Ag", "Ag", "Ag", "Ag", "Ag", "Ag", "Ag", "Ag", "Ag", "Ag", "Ag", "Ag", "Ag", "Ag", "Ag", "Ag", "Ag", "Ag", "Ag", "Ag", "Ag", "Ag", "Ag", "Ag", "Ag", "Ag", "Ag", "Ag", "Ag"], "positions_angstrom": [[-7.016, 0.187, 5.5], [-7.016, -4.677, 5.5], [-12.577, -4.677, 5.5], [-1.455, 0.187, 5.5], [-9.915, -0.804, 5.898], [-9.915, -5.668, 5.898], [-15.475, -5.668, 5.898], [-4.354, -0.804, 5.898], [-8.405, -4.885, 6.731], [-13.966, -4.885, 6.731], [-2.845, -0.021, 6.731], [-8.405, -0.021, 6.731], [-5.792, -0.09, 6.943], [-5.792, -4.954, 6.943], [-11.353, -4.954, 6.943], [-0.232, -0.09, 6.943], [-9.891, -3.832, 7.688], [-15.452, -3.832, 7.688], [-4.331, 1.032, 7.688], [-9.891, 1.032, 7.688], [-7.152, -3.801, 7.896], [-12.713, -3.801, 7.896], [-1.591, 1.063, 7.896], [-7.152, 1.063, 7.896], [-8.482, -1.346, 8.111], [-8.482, -6.21, 8.111], [-14.042, -6.21, 8.111], [-2.921, -1.346, 8.111], [-5.812, -1.479, 8.22], [-11.373, -1.479, 8.22], [-11.373, -6.343, 8.22], [-5.812, 3.385, 8.22], [-9.785, -2.431, 9.199], [-9.785, -7.294, 9.199], [-4.225, 2.433, 9.199], [-4.225, -2.431, 9.199], [-7.316, -2.411, 9.308], [-12.876, -2.411, 9.308], [-12.876, -7.274, 9.308], [-7.316, 2.453, 9.308], [-5.739, -3.384, 10.226], [-11.3, -3.384, 10.226], [-11.3, -8.248, 10.226], [-5.739, 1.479, 10.226], [-8.6, -3.485, 10.389], [-14.161, -3.485, 10.389], [-3.039, 1.378, 10.389], [-8.6, 1.378, 10.389], [-9.937, -1.054, 10.517], [-9.937, -5.917, 10.517], [-4.377, 3.81, 10.517], [-4.377, -1.054, 10.517], [-7.214, -0.967, 10.712], [-7.217, -5.83, 10.712], [-12.775, -5.828, 10.708], [-1.656, -0.967, 10.709], [-5.667, -4.824, 11.592], [-11.227, -4.823, 11.589], [-0.108, 0.039, 11.587], [-5.665, 0.038, 11.597], [-8.736, -0.021, 11.707], [-8.736, -4.882, 11.71], [-14.298, -4.882, 11.703], [-3.177, -0.022, 11.71], [-7.162, -3.861, 12.727], [-12.717, -3.867, 12.714], [-1.606, 0.994, 12.728], [-7.158, 0.992, 12.728], [-10.02, -3.802, 12.847], [-10.024, -8.662, 12.837], [-4.452, 1.062, 12.856], [-4.454, -3.8, 12.848], [-5.81, -1.31, 13.12], [-11.377, -1.303, 13.102], [-11.378, -6.163, 13.112], [-5.81, 3.557, 13.103], [-8.63, -1.403, 13.196], [-8.623, -6.26, 13.216], [-14.187, -6.259, 13.182], [-3.066, -1.405, 13.2], [-7.131, -2.506, 14.01], [-12.688, -2.512, 13.999], [-12.693, -7.356, 13.989], [-7.123, 2.36, 13.997], [-10.117, -2.448, 14.098], [-10.112, -7.325, 14.102], [-4.544, 2.423, 14.103], [-4.55, -2.46, 14.112], [-8.601, -2.878, 15.288], [-14.153, -2.983, 15.251], [-3.012, 2.07, 15.31], [-8.561, 1.991, 15.289], [-5.89, -2.656, 15.522], [-11.462, -2.588, 15.511], [-11.446, -7.491, 15.494], [-5.879, 2.26, 15.514], [-4.79, -1.793, 17.748], [-7.792, 2.046, 17.658], [-5.175, 1.078, 17.725], [-6.954, -3.807, 17.713], [-9.944, 0.089, 17.78], [-7.371, -0.838, 17.767], [-9.174, -5.717, 17.764], [-12.129, -1.831, 17.729], [-9.52, -2.829, 17.698], [-11.426, -7.694, 17.775], [-14.361, -3.77, 17.59], [-11.786, -4.787, 17.79], [-13.687, -9.623, 17.749], [-16.634, -5.704, 17.723], [-14.041, -6.708, 17.64], [-5.71, -0.432, 20.094], [-3.126, -1.427, 20.07], [-6.103, 2.478, 20.062], [-7.936, -2.402, 20.086], [-5.346, -3.362, 20.091], [-8.303, 0.547, 20.089], [-10.156, -4.332, 20.089], [-7.548, -5.316, 20.072], [-10.525, -1.444, 20.085], [-12.4, -6.305, 20.083], [-9.798, -7.273, 20.07], [-12.772, -3.363, 20.066], [-14.624, -8.2, 20.064], [-12.022, -9.206, 20.088], [-14.966, -5.289, 19.994], [-6.678, 0.94, 22.445], [-4.083, -0.033, 22.445], [-1.488, -1.005, 22.445], [-8.902, -1.005, 22.445], [-6.307, -1.978, 22.445], [-3.712, -2.951, 22.445], [-11.126, -2.951, 22.445], [-8.531, -3.924, 22.445], [-5.936, -4.896, 22.445], [-13.35, -4.896, 22.445], [-10.756, -5.869, 22.445], [-8.161, -6.842, 22.445], [-15.575, -6.842, 22.445], [-12.98, -7.814, 22.445], [-10.385, -8.787, 22.445], [-4.7, -1.654, 24.798], [-7.666, 2.237, 24.798], [-5.071, 1.264, 24.798], [-6.925, -3.599, 24.798], [-9.89, 0.292, 24.798], [-7.296, -0.681, 24.798], [-9.149, -5.545, 24.798], [-12.115, -1.654, 24.798], [-9.52, -2.626, 24.798], [-11.373, -7.49, 24.798], [-14.339, -3.599, 24.798], [-11.744, -4.572, 24.798], [-13.598, -9.436, 24.798], [-16.563, -5.545, 24.798], [-13.968, -6.517, 24.798]]}, "structure_relaxed_by_DFT": {"cell_angstrom": [[-5.561, 4.864, 0.0], [-11.121, -9.727, 0.0], [0.0, 0.0, 30.297]], "elements": ["O", "O", "O", "O", "O", "O", "O", "O", "Mo", "Mo", "Mo", "Mo", "Mo", "Mo", "Mo", "Mo", "O", "O", "O", "O", "O", "O", "O", "O", "O", "O", "O", "O", "O", "O", "O", "O", "Mo", "Mo", "Mo", "Mo", "Mo", "Mo", "Mo", "Mo", "O", "O", "O", "O", "O", "O", "O", "O", "O", "O", "O", "O", "O", "O", "O", "O", "Mo", "Mo", "Mo", "Mo", "Mo", "Mo", "Mo", "Mo", "O", "O", "O", "O", "O", "O", "O", "O", "O", "O", "O", "O", "O", "O", "O", "O", "Mo", "Mo", "Mo", "Mo", "Mo", "Mo", "Mo", "Mo", "O", "O", "O", "O", "O", "O", "O", "O", "Ag", "Ag", "Ag", "Ag", "Ag", "Ag", "Ag", "Ag", "Ag", "Ag", "Ag", "Ag", "Ag", "Ag", "Ag", "Ag", "Ag", "Ag", "Ag", "Ag", "Ag", "Ag", "Ag", "Ag", "Ag", "Ag", "Ag", "Ag", "Ag", "Ag", "Ag", "Ag", "Ag", "Ag", "Ag", "Ag", "Ag", "Ag", "Ag", "Ag", "Ag", "Ag", "Ag", "Ag", "Ag", "Ag", "Ag", "Ag", "Ag", "Ag", "Ag", "Ag", "Ag", "Ag", "Ag", "Ag", "Ag", "Ag", "Ag", "Ag"], "positions_angstrom": [[-7.016, 0.187, 5.5], [-7.016, -4.677, 5.5], [-12.577, -4.677, 5.5], [-1.455, 0.187, 5.5], [-9.915, -0.804, 5.898], [-9.915, -5.668, 5.898], [-15.475, -5.668, 5.898], [-4.354, -0.804, 5.898], [-8.405, -4.885, 6.731], [-13.966, -4.885, 6.731], [-2.845, -0.021, 6.731], [-8.405, -0.021, 6.731], [-5.792, -0.09, 6.943], [-5.792, -4.954, 6.943], [-11.353, -4.954, 6.943], [-0.232, -0.09, 6.943], [-9.891, -3.832, 7.688], [-15.452, -3.832, 7.688], [-4.331, 1.032, 7.688], [-9.891, 1.032, 7.688], [-7.152, -3.801, 7.896], [-12.713, -3.801, 7.896], [-1.591, 1.063, 7.896], [-7.152, 1.063, 7.896], [-8.482, -1.346, 8.111], [-8.482, -6.21, 8.111], [-14.042, -6.21, 8.111], [-2.921, -1.346, 8.111], [-5.812, -1.479, 8.22], [-11.373, -1.479, 8.22], [-11.373, -6.343, 8.22], [-5.812, 3.385, 8.22], [-9.785, -2.431, 9.199], [-9.785, -7.294, 9.199], [-4.225, 2.433, 9.199], [-4.225, -2.431, 9.199], [-7.316, -2.411, 9.308], [-12.876, -2.411, 9.308], [-12.876, -7.274, 9.308], [-7.316, 2.453, 9.308], [-5.739, -3.384, 10.226], [-11.3, -3.384, 10.226], [-11.3, -8.248, 10.226], [-5.739, 1.479, 10.226], [-8.6, -3.485, 10.389], [-14.161, -3.485, 10.389], [-3.039, 1.378, 10.389], [-8.6, 1.378, 10.389], [-9.937, -1.054, 10.517], [-9.937, -5.917, 10.517], [-4.377, 3.81, 10.517], [-4.377, -1.054, 10.517], [-7.21, -0.978, 10.729], [-7.212, -5.842, 10.731], [-12.77, -5.842, 10.728], [-1.65, -0.979, 10.727], [-5.656, -4.831, 11.61], [-11.214, -4.83, 11.606], [-0.093, 0.03, 11.604], [-5.653, 0.03, 11.61], [-8.742, -0.0, 11.689], [-8.741, -4.86, 11.691], [-14.302, -4.862, 11.684], [-3.183, -0.001, 11.69], [-7.184, -3.855, 12.717], [-12.744, -3.855, 12.71], [-1.625, 1.0, 12.712], [-7.18, 1.0, 12.716], [-10.002, -3.761, 12.816], [-10.001, -8.62, 12.802], [-4.438, 1.1, 12.818], [-4.439, -3.761, 12.815], [-5.795, -1.285, 13.206], [-11.358, -1.28, 13.202], [-11.362, -6.136, 13.201], [-5.788, 3.586, 13.198], [-8.604, -1.279, 13.252], [-8.6, -6.126, 13.274], [-14.165, -6.13, 13.256], [-3.039, -1.281, 13.258], [-7.194, -2.475, 13.983], [-12.757, -2.478, 13.974], [-12.756, -7.338, 13.962], [-7.184, 2.386, 13.97], [-9.994, -2.43, 14.078], [-9.989, -7.298, 14.065], [-4.425, 2.435, 14.078], [-4.43, -2.439, 14.085], [-8.562, -2.672, 15.392], [-14.13, -2.726, 15.384], [-2.977, 2.199, 15.386], [-8.529, 2.147, 15.376], [-5.856, -2.664, 15.415], [-11.437, -2.655, 15.4], [-11.416, -7.54, 15.371], [-5.839, 2.227, 15.409], [-4.783, -1.784, 17.618], [-7.771, 2.061, 17.623], [-5.17, 1.078, 17.574], [-6.931, -3.811, 17.574], [-9.928, 0.096, 17.642], [-7.359, -0.838, 17.64], [-9.157, -5.727, 17.614], [-12.104, -1.823, 17.593], [-9.508, -2.839, 17.643], [-11.418, -7.688, 17.645], [-14.354, -3.794, 17.556], [-11.75, -4.763, 17.621], [-13.681, -9.603, 17.618], [-16.638, -5.707, 17.604], [-14.025, -6.669, 17.592], [-5.708, -0.425, 19.937], [-3.123, -1.413, 19.938], [-6.095, 2.483, 19.926], [-7.917, -2.396, 19.948], [-5.336, -3.351, 19.938], [-8.305, 0.541, 19.953], [-10.152, -4.34, 19.943], [-7.543, -5.313, 19.915], [-10.516, -1.439, 19.943], [-12.392, -6.286, 19.931], [-9.788, -7.258, 19.932], [-12.755, -3.354, 19.924], [-14.626, -8.201, 19.925], [-12.027, -9.191, 19.939], [-14.978, -5.292, 19.898], [-6.679, 0.951, 22.274], [-4.084, -0.022, 22.274], [-1.489, -0.995, 22.274], [-8.903, -0.995, 22.274], [-6.308, -1.967, 22.274], [-3.713, -2.94, 22.274], [-11.127, -2.94, 22.274], [-8.532, -3.913, 22.274], [-5.937, -4.886, 22.274], [-13.352, -4.886, 22.274], [-10.756, -5.858, 22.274], [-8.162, -6.831, 22.274], [-15.576, -6.831, 22.274], [-12.981, -7.804, 22.274], [-10.386, -8.777, 22.274], [-4.702, -1.643, 24.626], [-7.667, 2.248, 24.626], [-5.072, 1.275, 24.626], [-6.926, -3.589, 24.626], [-9.892, 0.302, 24.626], [-7.296, -0.67, 24.626], [-9.15, -5.534, 24.626], [-12.116, -1.643, 24.626], [-9.521, -2.616, 24.626], [-11.374, -7.48, 24.626], [-14.34, -3.589, 24.626], [-11.745, -4.561, 24.626], [-13.599, -9.425, 24.626], [-16.564, -5.534, 24.626], [-13.969, -6.507, 24.626]]}, "run_times": ["search of a film's placings with PET-MAD (156 atoms): 111 s on 16 vCPUs (AMD EPYC).", "r²SCAN+rVV10 relaxation of a slab, 5 runs (60 to 156 atoms): 84 to 1,076 s each on 16 vCPUs (AMD EPYC)."]}